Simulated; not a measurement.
{"formula": "Bi2(SO4)3", "space_group": "R-3c", "property": "orbital make-up of the electronic states", "method": {"name": "r²SCAN, with Löwdin's projections of the states", "program": "our DFT code", "known_error": "In our tests on 61 crystals, our DFT code and VASP agreed within 0.05 eV on a centre and 1 point on a share nine times in ten, but another choice of orbitals often changes a share by 10 to 60% of itself, and typically moves a centre by 0.1 eV, or by 0.3 for an early metal's d and 0.7 for a metal's p."}, "notes": ["Our DFT code projects the states on free atoms' orbitals, made orthogonal by Löwdin's method, and our own script averages over energy, so counts and shares are approximate.", "A shell's centre is the mean energy of the middle 80% of its filled states, over all its element's atoms, and its marks are the means around their 10% and 90% points. Its count includes its share of the bonds, so a formally empty shell has one too.", "What a shell has below the lowest energy that is counted, as in the 2s bands of N, O and F, is left out, so its count can be short.", "Energies are from the valence-band top, and states are counted down to −12 eV, or −17 for Bi 6s. A shell may have gaps between its marks, so its centre is a mean and needn't be a level. Weight in a distant band can pull a mark far out, and the centre too.", "The shares of the highest filled and the lowest empty state are means over any states that are degenerate with them. Those within 0.3 eV can differ, since a flatter band nearby can outweigh that state.", "The rest of the states lies in shells that aren't named, such as most elements' outer s, or in no orbital, as between the atoms.", "These states are calculated without spin–orbit coupling, which would split Bi 6p.", "The remaining notes are on the crystal's structure and ground state.", "With spin–orbit coupling a gap in r²SCAN is usually too narrow, so it needn't be nearer the real one than the gap without."], "structure": {"cell": {"a": 9.343, "c": 23.494}, "sites": [["Bi", "12c", 0, 0, 0.1424], ["S", "18e", 0.3, 0, 0.25], ["O", "36f", -0.0016, 0.2104, 0.1982], ["O", "36f", 0.016, 0.2001, 0.9184]], "relaxed_in": "r²SCAN", "starting_structure": "a calculated one from the Alexandria database"}, "values": {"filled_shells": {"Bi 6s": {"electrons_per_atom": 1.9, "centre_eV": -8.02, "lower_mark_eV": -11.5, "upper_mark_eV": -1.3}, "Bi 6p": {"electrons_per_atom": 1.1, "centre_eV": -5.96, "lower_mark_eV": -9.4, "upper_mark_eV": -2.0}, "S 3p": {"electrons_per_atom": 1.2, "centre_eV": -6.31, "lower_mark_eV": -7.7, "upper_mark_eV": -3.5}, "O 2p": {"electrons_per_atom": 4.9, "centre_eV": -3.12, "lower_mark_eV": -7.6, "upper_mark_eV": -0.7}}, "shares_within_0.3_eV_of_the_valence_band_top_percent": {"O 2p": 86, "Bi 6s": 11, "the rest": 2}, "shares_within_0.3_eV_of_the_conduction_band_bottom_percent": {"Bi 6p": 68, "O 2p": 7, "S 3p": 3, "the rest": 23}, "shares_of_the_highest_filled_state_percent": {"O 2p": 82, "Bi 6s": 15, "the rest": 2}, "shares_of_the_lowest_empty_state_percent": {"Bi 6p": 67, "O 2p": 4, "S 3p": 3, "the rest": 26}}, "ground_state": {"method": "r²SCAN", "program": "our DFT code", "energy_above_hull_meV_per_atom": 40, "magnetic_order": "none"}, "notes_on_the_results": {"notes": ["The remaining notes are on the crystal's structure and ground state.", "The crystal lies 40 meV per atom above another structure of this formula, one from the Materials Project in space group C2/c.", "Without spin–orbit coupling, a wide gap in r²SCAN of an oxide of Bi is typically within about 10% of the measured edge of absorption."]}, "run_times": {"this_property": ["Our DFT code, r²SCAN single point with density of states (34 atoms, 4×4×4 k-mesh, 8×8×8 k-mesh for the density of states): 53 s on 16 vCPUs (AMD EPYC)."]}}